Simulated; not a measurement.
{"series": "Sb on B's site in different crystals, at a charge of +2, as a scatterer of heat", "what_changes": "the host, in order of its own conductivity", "about": "These values are gathered from the members' own records, and the series may have further members that aren't given here. A pair of members is compared in the methods that have both. The methods disagree on it if two put it in opposite orders, each by more than any stated margin, and it's otherwise too close to tell if one is within that margin. Signs are counted likewise. A percentage is null where the mean size is within the margin. Agreement between methods doesn't show that they're right.", "quantities": [{"quantity": "the thermal resistivity that 1e20 defects per cm³ add at 300 K, in m K/kW", "methods_and_checks": ["Each value is from VASP's force constants in that method, our T-matrix for one defect, and phono3py's Boltzmann equation, with our own sum over the three lowest branches. HSE06 and PBEsol take part of their force constants from r²SCAN, so the three aren't independent. Scattering by free carriers is left out, and for dopants that give them the measured added resistivity is typically four times r²SCAN's. For other impurities r²SCAN's is typically off by a factor of 1.6, either way. Both missed our pass mark of 1.5. Defects nearly always lower the conductivity, so the tally of signs says little here."], "members": [{"member": "BP", "r²SCAN": 5.3, "HSE06": 4.94, "PBEsol": 5.19}, {"member": "cubic BN", "r²SCAN": 2.2, "HSE06": 2.07, "PBEsol": 2.09}, {"member": "BAs", "r²SCAN": 6.69, "HSE06": 6.38, "PBEsol": 6.45}], "agreement": {"all methods": {"on_each_member's_sign": {"agree": 3, "disagree": 0}, "on_each_pair's_order": {"agree": 3, "disagree": 0}}, "HSE06 against r²SCAN": {"on_each_member's_sign": {"agree": 3, "disagree": 0}, "on_each_pair's_order": {"agree": 3, "disagree": 0}, "mean_difference": -0.267, "mean_absolute_difference_as_percent_of_the_mean_size": 5.6, "mean_absolute_difference_in_changes_between_members_as_percent_of_their_mean_size": 5.1}, "PBEsol against r²SCAN": {"on_each_member's_sign": {"agree": 3, "disagree": 0}, "on_each_pair's_order": {"agree": 3, "disagree": 0}, "mean_difference": -0.153, "mean_absolute_difference_as_percent_of_the_mean_size": 3.2, "mean_absolute_difference_in_changes_between_members_as_percent_of_their_mean_size": 2.9}}}, {"quantity": "the fall in the conductivity, as a mean over directions, at 300 K with 1e20 defects per cm³, in per cent", "methods_and_checks": ["Each value is from VASP's force constants in that method, our T-matrix for one defect, and phono3py's Boltzmann equation, with our own sum over the three lowest branches. HSE06 and PBEsol take part of their force constants from r²SCAN, so the three aren't independent. Scattering by free carriers is left out, and for dopants that give them the measured added resistivity is typically four times r²SCAN's. For other impurities r²SCAN's is typically off by a factor of 1.6, either way. Both missed our pass mark of 1.5. Defects nearly always lower the conductivity, so the tally of signs says little here."], "members": [{"member": "BP", "r²SCAN": 70.5, "HSE06": 71.7, "PBEsol": 71.2}, {"member": "cubic BN", "r²SCAN": 63.4, "HSE06": 64.5, "PBEsol": 63.9}, {"member": "BAs", "r²SCAN": 90.6, "HSE06": 91.2, "PBEsol": 89.0}], "agreement": {"margin": 1.0, "all methods": {"on_each_member's_sign": {"agree": 3, "disagree": 0}, "on_each_pair's_order": {"agree": 3, "disagree": 0}}, "HSE06 against r²SCAN": {"on_each_member's_sign": {"agree": 3, "disagree": 0}, "on_each_pair's_order": {"agree": 3, "disagree": 0}, "mean_difference": 0.967, "mean_absolute_difference_as_percent_of_the_mean_size": 1.3, "mean_absolute_difference_in_changes_between_members_as_percent_of_their_mean_size": 2.2}, "PBEsol against r²SCAN": {"on_each_member's_sign": {"agree": 3, "disagree": 0}, "on_each_pair's_order": {"agree": 3, "disagree": 0}, "mean_difference": -0.133, "mean_absolute_difference_as_percent_of_the_mean_size": 1.2, "mean_absolute_difference_in_changes_between_members_as_percent_of_their_mean_size": 8.5}}}, {"quantity": "the guest's mean stiffness against being moved alone, as a change in per cent from that of the atom that it replaces", "methods_and_checks": ["Each value is from VASP's force constants in that method, our T-matrix for one defect, and phono3py's Boltzmann equation, with our own sum over the three lowest branches. HSE06 and PBEsol take part of their force constants from r²SCAN, so the three aren't independent. Scattering by free carriers is left out, and for dopants that give them the measured added resistivity is typically four times r²SCAN's. For other impurities r²SCAN's is typically off by a factor of 1.6, either way. Both missed our pass mark of 1.5."], "members": [{"member": "BP", "r²SCAN": 21.0, "HSE06": 19.0, "PBEsol": 15.0}, {"member": "cubic BN", "r²SCAN": 67.0, "HSE06": 64.0, "PBEsol": 60.0}, {"member": "BAs", "r²SCAN": 19.0, "HSE06": 17.0, "PBEsol": 13.0}], "agreement": {"margin": 2.0, "all methods": {"on_each_member's_sign": {"agree": 3, "disagree": 0}, "on_each_pair's_order": {"agree": 2, "disagree": 0, "too_close_to_tell": 1}}, "HSE06 against r²SCAN": {"on_each_member's_sign": {"agree": 3, "disagree": 0}, "on_each_pair's_order": {"agree": 2, "disagree": 0, "too_close_to_tell": 1}, "mean_difference": -2.33, "mean_absolute_difference_as_percent_of_the_mean_size": 6.5, "mean_absolute_difference_in_changes_between_members_as_percent_of_their_mean_size": 2.1}, "PBEsol against r²SCAN": {"on_each_member's_sign": {"agree": 3, "disagree": 0}, "on_each_pair's_order": {"agree": 2, "disagree": 0, "too_close_to_tell": 1}, "mean_difference": -6.33, "mean_absolute_difference_as_percent_of_the_mean_size": 17.8, "mean_absolute_difference_in_changes_between_members_as_percent_of_their_mean_size": 2.1}}}]}